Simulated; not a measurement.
{"material": "amorphous Dy₀.₇Ta₀.₃O₁.₃₁N₀.₃₃ on 4H-SiC", "family": "amorphous insulators on GaN and silicon carbide", "design": {"channel": "4H-SiC", "host": "Dy", "guest": "Ta", "share": 0.3, "nitrogen": 0.2}, "what": "one cell of amorphous Dy₀.₇Ta₀.₃O₁.₃₁N₀.₃₃", "formula": "Dy26Ta11N11O50", "method": "Quenched from the melt with the learned potential PET-MAD, which also gave the vibrations, and relaxed with its cell in r²SCAN (our DFT code). The gap with vibrations is from one snapshot, so its difference from the gap at rest is noisy. A gap is at Γ. It passes over one filled level for every 20 anions, and up to as many empty ones that are spread over fewer than ten atoms. The optical permittivity is from r²SCAN in VASP.", "check_against_measurements": {"summary": "Barriers for holes were compared with 18 photoemission values from three groups, mostly of simple oxides on GaN. A change of insulator within one group's values was 0.63 eV off, against 1.03 eV for predicting no change, but among the metal oxides alone it was hardly better than predicting no change. Barriers for electrons failed the same check (1.6 eV off, no better than no change), and oxynitrides, the interface's own dipole and the other properties are unchecked.", "properties": {"barrier for holes": {"bar": "missed, with an error in a change of 0.63 eV, where 0.5 was allowed and predicting no change gives 1.03", "least_change_taken_as_resolved": "0.65 eV"}}, "failed": {"barrier for electrons": "an error in a change of 1.63 eV, against a bar of 0.50 and 1.60 for predicting no change"}}, "known_limit": "Against 12 measured cases on GaN and SiC, ten of this method's conduction edges were within about 0.8 eV, as often high as low. MgO's was about 3 eV too low, and that of an oxide of Al and Ti 1.5 eV too high. So a change in the barrier for electrons between insulators was no better than predicting none. Where our DFT code holds a lanthanide's 4f shell in the core, it uses pslibrary's PAW files with an added f projector. That projector was set by agreement with VASP, so a repeat in VASP isn't wholly independent.", "caveats": ["The learned potential treated Dy as Y. DFT has Dy with its 4f shell in the core, so the edges leave out any 4f levels.", "By our own rule, a cell is partly crystallised if its cations' strongest Bragg peak is over half a perfect crystal's. Glassy ones have 0.15 to 0.4 of it, and some lie between.", "The hybrid's gaps of these glasses can miss those of real films by about 2 eV either way. Silica's is 9.9 eV against a measured 8.9 (Afanas'ev and Stesmans, 2000), and MgO's barriers on GaN are 2.3 eV for holes and 0.1 for electrons, against a measured 1.2 and 2.8 (Supardan and colleagues, 2019)."], "quench_ps": 13.8, "partly_crystallised": false, "density_g_cm3": 8.36, "optical_permittivity_zz": 4.494, "gap_ev": {"r2scan": 3.412, "hse06": 4.238, "dielectric_dependent_pbe0": 4.765, "dielectric_dependent_pbe0_with_vibrations": 4.435}, "cations": {"Dy": {"anions_around": 6.385, "median_bond_angstrom": 2.31}, "Ta": {"anions_around": 5.545, "median_bond_angstrom": 1.988}}, "largest_force_left_ev_angstrom": 0.045, "structure_from_learned_potential": {"lattice_angstrom": [[11.409, 0.0, 0.0], [0.0, 11.409, 0.0], [0.0, 0.0, 11.409]], "sites_fractional": [["N", 0.9826, 0.9145, 0.9251], ["Dy", 0.1617, 0.5955, 0.5095], ["Dy", 0.7919, 0.0499, 0.5792], ["Dy", 0.6544, 0.2048, 0.1204], ["O", 0.1121, 0.7534, 0.4121], ["O", 0.9898, 0.2016, 0.9028], ["Ta", 0.047, 0.1527, 0.339], ["Dy", 0.8519, 0.9529, 0.2913], ["Dy", 0.1494, 0.78, 0.8011], ["Ta", 0.4411, 0.6403, 0.6163], ["O", 0.7582, 0.6517, 0.604], ["N", 0.9357, 0.639, 0.0589], ["Dy", 0.0615, 0.9009, 0.5086], ["Dy", 0.5443, 0.0926, 0.3822], ["O", 0.5718, 0.35, 0.0158], ["O", 0.6901, 0.4777, 0.4543], ["O", 0.2688, 0.8377, 0.9352], ["O", 0.3698, 0.9976, 0.7486], ["Dy", 0.7495, 0.4571, 0.6456], ["O", 0.9642, 0.1019, 0.1985], ["Dy", 0.4909, 0.3039, 0.6719], ["Dy", 0.7502, 0.9723, 0.8801], ["O", 0.7004, 0.8114, 0.2782], ["O", 0.5007, 0.231, 0.2402], ["N", 0.3243, 0.2775, 0.0659], ["Ta", 0.2474, 0.5135, 0.7936], ["O", 0.0219, 0.3184, 0.3212], ["O", 0.5214, 0.5863, 0.2996], ["N", 0.1855, 0.6092, 0.9127], ["Dy", 0.3004, 0.2656, 0.4419], ["O", 0.1892, 0.4071, 0.5215], ["O", 0.6053, 0.0426, 0.5503], ["Ta", 0.8936, 0.795, 0.0289], ["O", 0.8417, 0.4452, 0.8202], ["N", 0.7283, 0.8547, 0.0482], ["O", 0.5313, 0.7508, 0.5277], ["Dy", 0.3935, 0.9733, 0.9484], ["O", 0.7279, 0.908, 0.6949], ["O", 0.1315, 0.1576, 0.4953], ["N", 0.8633, 0.8707, 0.5139], ["Ta", 0.2504, 0.0543, 0.6502], ["Dy", 0.8539, 0.4079, 0.3675], ["O", 0.274, 0.9485, 0.5236], ["O", 0.7221, 0.3207, 0.2606], ["O", 0.3556, 0.4117, 0.3247], ["Dy", 0.607, 0.7324, 0.9176], ["O", 0.5009, 0.2747, 0.4796], ["O", 0.1427, 0.172, 0.7352], ["Dy", 0.1771, 0.2694, 0.9124], ["O", 0.3457, 0.6244, 0.4582], ["O", 0.8777, 0.086, 0.7484], ["Ta", 0.6006, 0.8951, 0.1729], ["N", 0.9662, 0.8494, 0.1723], ["O", 0.73, 0.1416, 0.9597], ["O", 0.2851, 0.9997, 0.1427], ["O", 0.2009, 0.2034, 0.2537], ["N", 0.364, 0.3891, 0.8441], ["O", 0.4907, 0.8171, 0.0633], ["Dy", 0.1782, 0.3869, 0.1921], ["O", 0.0819, 0.3864, 0.0349], ["O", 0.8014, 0.7559, 0.8368], ["N", 0.2748, 0.6416, 0.6754], ["O", 0.683, 0.0404, 0.2369], ["O", 0.4998, 0.7215, 0.7501], ["Dy", 0.5599, 0.3935, 0.3419], ["Dy", 0.9952, 0.5105, 0.9232], ["Dy", 0.6911, 0.6686, 0.4112], ["Ta", 0.3542, 0.581, 0.2944], ["N", 0.1116, 0.9551, 0.7013], ["Dy", 0.091, 0.9917, 0.1048], ["Ta", 0.4282, 0.419, 0.9987], ["O", 0.8708, 0.598, 0.3448], ["Dy", 0.0648, 0.3098, 0.6166], ["O", 0.4823, 0.5831, 0.9662], ["Dy", 0.5344, 0.9042, 0.6667], ["O", 0.1737, 0.071, 0.9397], ["Dy", 0.0143, 0.6714, 0.2505], ["O", 0.3349, 0.5125, 0.1244], ["O", 0.1674, 0.5517, 0.2996], ["Dy", 0.3321, 0.692, 0.036], ["N", 0.1124, 0.4234, 0.7719], ["O", 0.4971, 0.0656, 0.0895], ["O", 0.31, 0.7312, 0.226], ["O", 0.0046, 0.7292, 0.6666], ["O", 0.1122, 0.9867, 0.3282], ["O", 0.5148, 0.4956, 0.635], ["Ta", 0.0368, 0.0503, 0.8301], ["O", 0.5648, 0.9201, 0.8606], ["O", 0.4907, 0.9138, 0.3001], ["O", 0.907, 0.0992, 0.4249], ["Dy", 0.2971, 0.9059, 0.3289], ["Ta", 0.3622, 0.1522, 0.1746], ["Dy", 0.8147, 0.2579, 0.8427], ["O", 0.6746, 0.2847, 0.7058], ["O", 0.3603, 0.0963, 0.3489], ["O", 0.3383, 0.1967, 0.6206], ["O", 0.8928, 0.369, 0.5562], ["Ta", 0.8433, 0.7764, 0.6611]]}, "structure_after_r2scan": {"lattice_angstrom": [[10.641, 0.131, -0.063], [0.131, 11.587, -0.082], [-0.063, -0.082, 11.552]], "sites_fractional": [["N", 0.9828, 0.9128, 0.9203], ["Dy", 0.1301, 0.5887, 0.5142], ["Dy", 0.7833, 0.0734, 0.5931], ["Dy", 0.6943, 0.194, 0.137], ["O", 0.135, 0.7549, 0.4108], ["O", 0.9913, 0.1703, 0.945], ["Ta", 0.0316, 0.1552, 0.3512], ["Dy", 0.8548, 0.945, 0.3111], ["Dy", 0.1498, 0.7592, 0.7921], ["Ta", 0.4403, 0.6297, 0.6146], ["O", 0.7455, 0.6638, 0.586], ["N", 0.9535, 0.6545, 0.062], ["Dy", 0.07, 0.8877, 0.522], ["Dy", 0.5356, 0.086, 0.3884], ["O", 0.583, 0.3509, 0.0471], ["O", 0.6994, 0.4783, 0.4449], ["O", 0.2817, 0.8173, 0.9138], ["O", 0.377, 0.0154, 0.7482], ["Dy", 0.7599, 0.4753, 0.6415], ["O", 0.9228, 0.115, 0.2191], ["Dy", 0.5219, 0.2879, 0.6539], ["Dy", 0.7441, 0.9787, 0.8804], ["O", 0.7008, 0.8109, 0.2724], ["O", 0.5176, 0.2134, 0.2382], ["N", 0.3279, 0.2716, 0.0704], ["Ta", 0.2389, 0.4863, 0.7751], ["O", 0.0603, 0.3204, 0.3611], ["O", 0.5184, 0.5803, 0.2902], ["N", 0.1844, 0.5928, 0.8925], ["Dy", 0.2977, 0.2823, 0.451], ["O", 0.2131, 0.415, 0.5757], ["O", 0.5832, 0.0623, 0.57], ["Ta", 0.9067, 0.8099, 0.0365], ["O", 0.8208, 0.451, 0.8251], ["N", 0.7294, 0.8645, 0.0436], ["O", 0.5108, 0.7485, 0.5221], ["Dy", 0.3825, 0.9669, 0.9443], ["O", 0.7244, 0.9188, 0.6947], ["O", 0.1394, 0.1599, 0.5063], ["N", 0.859, 0.8902, 0.5113], ["Ta", 0.2529, 0.0658, 0.6415], ["Dy", 0.879, 0.4368, 0.3634], ["O", 0.2914, 0.9565, 0.5194], ["O", 0.7534, 0.3343, 0.2521], ["O", 0.352, 0.4008, 0.3128], ["Dy", 0.6109, 0.7266, 0.9133], ["O", 0.5108, 0.2785, 0.4679], ["O", 0.1344, 0.1701, 0.7379], ["Dy", 0.1759, 0.263, 0.9176], ["O", 0.3408, 0.5951, 0.4575], ["O", 0.8819, 0.0898, 0.7602], ["Ta", 0.5935, 0.8974, 0.1676], ["N", 0.9849, 0.8692, 0.1724], ["O", 0.7145, 0.1515, 0.9493], ["O", 0.2735, 0.9907, 0.1426], ["O", 0.1603, 0.1805, 0.2108], ["N", 0.3656, 0.3805, 0.8481], ["O", 0.4861, 0.8051, 0.0688], ["Dy", 0.1712, 0.3725, 0.1893], ["O", 0.0618, 0.383, 0.036], ["O", 0.8042, 0.7473, 0.8157], ["N", 0.2668, 0.6337, 0.6704], ["O", 0.6825, 0.0358, 0.253], ["O", 0.5098, 0.7109, 0.7434], ["Dy", 0.5715, 0.3876, 0.3241], ["Dy", 0.9871, 0.5157, 0.928], ["Dy", 0.6773, 0.6701, 0.3969], ["Ta", 0.3394, 0.5711, 0.2963], ["N", 0.125, 0.9474, 0.703], ["Dy", 0.0717, 0.0391, 0.0968], ["Ta", 0.4323, 0.415, 0.0045], ["O", 0.8776, 0.6205, 0.3399], ["Dy", 0.0569, 0.3121, 0.6166], ["O", 0.4876, 0.5752, 0.9706], ["Dy", 0.5196, 0.8991, 0.6637], ["O", 0.1957, 0.0644, 0.9317], ["Dy", 0.0357, 0.6844, 0.2455], ["O", 0.3222, 0.5043, 0.1211], ["O", 0.1468, 0.5329, 0.3097], ["Dy", 0.324, 0.6798, 0.0322], ["N", 0.0914, 0.3984, 0.7869], ["O", 0.5008, 0.0457, 0.0916], ["O", 0.2785, 0.7149, 0.2219], ["O", 0.0078, 0.7298, 0.6378], ["O", 0.082, 0.9922, 0.3565], ["O", 0.527, 0.4844, 0.636], ["Ta", 0.0461, 0.0376, 0.8275], ["O", 0.5587, 0.9047, 0.8578], ["O", 0.4768, 0.9169, 0.3], ["O", 0.8857, 0.1456, 0.4448], ["Dy", 0.2762, 0.8988, 0.319], ["Ta", 0.3621, 0.1427, 0.1725], ["Dy", 0.8291, 0.2617, 0.8527], ["O", 0.7304, 0.2745, 0.6731], ["O", 0.3394, 0.1174, 0.3411], ["O", 0.3489, 0.2029, 0.6186], ["O", 0.9416, 0.4579, 0.5508], ["Ta", 0.8335, 0.7835, 0.6503]]}, "run_times": ["r²SCAN and HSE06 on the channel's crystal in our DFT code (8 atoms): 8 s on 16 vCPUs (Intel Xeon).", "melt, quench and vibrations of the glass with PET-MAD, 6 runs (98 atoms): 1,190 to 1,310 s each on 4 vCPUs (Intel Xeon).", "r²SCAN relaxation of the glass in our DFT code, 6 runs (98 atoms): 149 to 1,296 s each on 16 vCPUs (Intel Xeon).", "levels of the glass in our DFT code, once with HSE06 and twice with dielectric-dependent PBE0, 6 runs (98 atoms): 346 to 467 s each on 16 vCPUs (Intel Xeon).", "melt and quench of the insulator on the channel with PET-MAD, 10 runs (274 atoms): 552 to 1,794 s each on 16 vCPUs (AMD EPYC, Intel Xeon).", "r²SCAN relaxation of the stack in our DFT code, 10 runs (370 atoms): 168 to 828 s each on 16 vCPUs (Intel Xeon)."]}